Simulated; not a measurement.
{"formula": "AgCu2NbSe4", "space_group": "P-42m", "property": "point defect", "of": {"defect": "interstitial H"}, "method": {"name": "r²SCAN+rVV10 supercell at one k-point, searched from several starting structures in PBEsol, corrected for its size, and set against HSE06's band edges", "program": "VASP 6.6.1, with our DFT code for the band edges and the permittivity, and pydefect 0.10.1 for the correction", "known_error": "Hydrogen's levels were 0.07 eV from measured ones on average in eight semiconductors; formation energies were 0.5 eV off for Schottky and Frenkel pairs, nearly all in halides, and a like calculation of neutral oxygen vacancies was 0.8 eV off."}, "notes": ["Charges from +1 to −1 were calculated, in a supercell of 48 atoms whose images lie 10.0 Å apart. There, at one mean-value k-point, away from Γ, VASP relaxed eleven defect structures with PBEsol, and then, with r²SCAN+rVV10, the best at each charge that the defect held. A relaxation stops, often at its first step in the second functional, once it is predicted to gain under 4 meV more in the first or 8 meV in the second, and that gain is counted. One that runs out of steps may have up to 50 meV left. The size correction (after Kumagai and Oba) uses a static permittivity of 6.4 to 7.2 by axis.", "H₂ is taken as no richer than at 1000 K and 1 bar, and all else is at 0 K.", "Only its likeliest places were calculated, so a lower one may have been missed. Only the nearest neighbours are listed, so longer bonds may be left out.", "The remaining notes are on the crystal's structure and ground state.", "r²SCAN+rVV10 puts Cu's and Ag's filled d levels too high, so such a compound's gap is typically 0.6 to 1.1 eV too narrow, and can close."], "caution": "Some of these results are doubtful; see the notes after them.", "values": {"host_band_gap_eV": 2.02, "stable_charges": [1, 0, -1], "transition_levels": [{"charges": "+1/0", "above_valence_band_eV": 0.9, "below_conduction_band_eV": 1.12}, {"charges": "0/-1", "above_valence_band_eV": 1.25, "below_conduction_band_eV": 0.77}], "formation_energy_with_fermi_level_at_valence_band_top_eV": {"+1": 1.18, "0": 2.08, "-1": 3.32}, "formation_energy_with_fermi_level_in_mid_gap_eV": 2.08, "growth_for_these_energies": {"favours_the_defect": "most", "chemical_potentials_from_elements_at_0_K_eV": {"H": -0.71}, "in_equilibrium_with": ["H₂ gas at 1000 K and 1 bar"]}, "unpaired_electrons": {"+1": 0, "0": 1, "-1": 0}, "capture_of_a_carrier": {"charge_before": 1, "captures": "electron", "zero_phonon_line_eV": 1.12, "relaxation_energy_eV": 0.45, "mean_phonon_energy_meV": null, "huang_rhys_factor": null, "classical_barrier_to_nonradiative_capture_eV": null, "emission_peak_if_radiative_eV": 0.67, "emission_width_at_300_K_eV": 0.37}}, "structure": {"cell": {"a": 5.649, "c": 6.034}, "sites": [["Ag", "1a", 0, 0, 0], ["Cu", "2f", 0.5, 0, 0.5], ["Nb", "1c", 0, 0, 0.5], ["Se", "4n", 0.2566, 0.2566, 0.274]], "relaxed_in": "r²SCAN+rVV10", "starting_structure": "a calculated one, made by putting other elements into a structure from the Materials Project or the Crystallography Open Database and relaxing it with the learned potential PET-OMat"}, "ground_state": {"method": "r²SCAN+rVV10", "program": "our DFT code", "energy_above_hull_meV_per_atom": 0, "magnetic_order": "none"}, "notes_on_the_results": {"notes": ["Aligned by the mean electrostatic potential, HSE06's valence-band top lies 0.42 eV below r²SCAN+rVV10's, and its conduction-band bottom 0.21 eV above r²SCAN+rVV10's, whose gap is 1.40 eV with the supercell's settings. Unless it is said below, a deep level stays put while those edges move, so its depth changes by that edge's shift.", "At a charge of +1, it has 1 Se at 1.54 Å. At a charge of 0, with one unpaired electron and 59% of the atoms' spin on one Cu, two Se and one H, it has 1 Cu at 1.69 Å and 1 Nb at 1.96 Å. At a charge of −1, it has 1 Nb at 1.83 Å and 1 Cu at 2.01 Å.", "At a charge of +1 the defect can capture an electron from the conduction-band bottom, which frees 1.12 eV. The atoms then rearrange, by 7.0 amu^½ Å in mass-weighted distance, and give 0.45 eV to phonons, so the emission peaks at 0.67 eV. An atom moves by 1.5 Å or more, so that distance is too long if a like site lies nearer. By the forces that set off that motion, the phonons' mean energy is 22 meV, and so the Huang–Rhys factor is 20. That makes the band 0.23 eV wide at half its height in the cold, and 0.37 eV at 300 K. The two states' parabolas cross 0.25 eV up, which is the classical barrier to capture without light. Any error in HSE06's gap passes into these energies. One pair of parabolas doesn't describe so long a move, so the phonons' energy, the Huang–Rhys factor and the barrier can't be trusted. In our tests in GaN, this method's emission peaks were 0.15 to 0.9 eV too low."]}, "run_times": {"this_property": ["Our DFT code, r²SCAN single point, 2 runs (8 atoms): 7 s (48 k-points) and 19 s (192 k-points) on 4 vCPUs (AMD EPYC).", "Our DFT code, r²SCAN single point with band energies, 2 runs (8 atoms, 48 k-points): 14 s (bands at 20 k-points) and 38 s (bands at 41 k-points) on 4 vCPUs.", "Our DFT code, HSE06 single point with band energies (8 atoms, 5×5×5 k-mesh, bands at 7 k-points): 2.3 min on 16 vCPUs (Intel Xeon).", "Our DFT code, r²SCAN single point with band energies (8 atoms, 5×5×5 k-mesh, bands at 4 k-points): 8 s on 4 vCPUs (AMD EPYC).", "Our DFT code, r²SCAN DFPT Γ-point phonons, permittivity and Born charges with their ground state (8 atoms, 5×5×5 k-mesh, further k-points of its own for the field's response): 36 s on 16 vCPUs (Intel Xeon).", "pydefect, finite-size charge corrections, 12 runs: 2 to 3 s each on 4 vCPUs (AMD EPYC), summing to 25 s.", "Its runs, timed or not, include those on the perfect crystal, and any on an element, but not those behind its hull of competing phases."]}}